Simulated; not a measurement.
{"formula": "LiNbRuSn", "space_group": "F-43m", "property": "relaxed structure and formation energy", "method": {"name": "r²SCAN", "program": "dft", "known_error": "On alloys and other crystals with few anions or none in our tests, it missed measured formation enthalpies by 0.05 eV per atom and volumes by 1.5% on average. Its competing phases and elements may have used any of our builds. Put on one zero, their energies agreed within 0.13 meV per atom in nine of ten, but about one magnetic run in fifty ended in another state."}, "notes": ["A learned potential took the relaxation's first steps, and DFT finished it. No distortion of lower symmetry was looked for, except any that an order of spins or orbitals brings, so the crystal may be unstable against one.", "The values with spin–orbit coupling rest on a further run, with no atom moved. All the others leave it out.", "The hull is built from a list of measured and predicted phases of these elements, in the same method. Most of those were relaxed by a learned potential and then loosely by DFT, which in a few left the potential's cell as it was.", "In our tests the cohesive energies of 22 transition metals missed by 0.4 eV per atom on average, and a compound carries its elements' errors in proportion.", "The formation energy is relative to bcc Li, bcc Nb, hcp Ru and grey Sn.", "Our list of phases has no other structure of this formula, so none was compared.", "In an intermetallic compound, boride, carbide or silicide of a transition metal, the gap in r²SCAN can be too wide as well as too narrow."], "caution": "Some of these results are doubtful; see the notes after them.", "values": {"formation_energy_eV_per_atom": -0.434, "energy_above_hull_meV_per_atom": 0, "cohesive_energy_eV_per_atom": 4.83, "band_gap_eV": 0.63, "gap_is_direct": false, "least_direct_gap_eV": 1.43, "density_g_per_cm3": 8.47, "volume_Å3_per_atom": 15.67, "magnetic_order": "none", "formation_energy_with_spin_orbit_eV_per_atom": -0.433, "band_gap_with_spin_orbit_eV": 0.62, "least_direct_gap_with_spin_orbit_eV": 1.34, "dimensions_of_bonding": 3, "is_polar": false, "nearest_neighbours_Å": {"Li–Nb": 2.73, "Li–Sn": 2.73, "Nb–Ru": 2.73}, "neighbours": {"Li": "4 Nb at 2.73 Å, 4 Sn at 2.73 Å and 6 Ru at 3.15 Å", "Nb": "4 Li at 2.73 Å, 4 Ru at 2.73 Å and 6 Sn at 3.15 Å", "Ru": "4 Nb at 2.73 Å, 4 Sn at 2.73 Å and 6 Li at 3.15 Å", "Sn": "4 Li at 2.73 Å, 4 Ru at 2.73 Å and 6 Nb at 3.15 Å"}, "lowest_mixture_of_other_formulas": [{"formula": "Nb2Ru3Sn2", "space_group": "R3m", "share_of_atoms": 0.518, "formation_energy_eV_per_atom": -0.383, "structure_is_from": "OQMD"}, {"formula": "Li13Sn5", "space_group": "P-3m1", "share_of_atoms": 0.346, "formation_energy_eV_per_atom": -0.439, "structure_is_from": "the Materials Project"}, {"formula": "Nb3Ru", "space_group": "P4/mmm", "share_of_atoms": 0.112, "formation_energy_eV_per_atom": -0.247, "structure_is_from": "OQMD"}, {"formula": "Nb3Sn", "space_group": "Pm-3n", "share_of_atoms": 0.024, "formation_energy_eV_per_atom": -0.226, "structure_is_from": "the Materials Project"}], "energy_above_that_mixture_meV_per_atom": -50}, "structure": {"cell": {"a": 6.305}, "sites": [["Li", "4a", 0, 0, 0], ["Nb", "4c", 0.25, 0.25, 0.25], ["Ru", "4b", 0.5, 0.5, 0.5], ["Sn", "4d", 0.75, 0.75, 0.75]], "relaxed_in": "r²SCAN", "before_relaxation": {"source": "a calculated one from the Alexandria database", "space_group": "F-43m", "cell": {"a": 6.345}, "sites": [["Li", "4a", 0, 0, 0], ["Nb", "4c", 0.25, 0.25, 0.25], ["Ru", "4b", 0.5, 0.5, 0.5], ["Sn", "4d", 0.75, 0.75, 0.75]]}}, "notes_on_the_results": {"notes": ["With a gap as narrow as this crystal's, r²SCAN can put the wrong valley lowest, as it does in Ge.", "No moments survive from a start with parallel spins.", "The band gap is indirect, from L to X. The least direct gap lies at a point near k = (0.94, 0.5, 0). Here k is in the reciprocal axes of the conventional cell."]}, "run_times": {"relaxation_and_ground_state": ["The learned potential PET-MAD, first guess at the structure, which DFT may not use (4 atoms): 15 s on 4 vCPUs (AMD EPYC).", "r²SCAN single point, 3 runs (4 atoms): from 6 s (9×9×9 k-mesh) to 8 s (5×5×5 k-mesh, spin-polarised) on 4 vCPUs (Intel Xeon), summing to 20 s.", "r²SCAN relaxation (4 atoms, 5×5×5 k-mesh, 4 steps): 7 s on 4 vCPUs (Intel Xeon).", "r²SCAN single point with band energies, 3 runs (4 atoms, 7×7×7 k-mesh): from 6 s (bands at 9 k-points) to 10 s (bands at 74 k-points) on 4 vCPUs (Intel Xeon), summing to 23 s.", "r²SCAN+SOC single point with band energies (4 atoms, 6×6×6 k-mesh, bands at 10 k-points): 8 s on 4 vCPUs (Intel Xeon).", "Together these used 4.9 vCPU-minutes."]}}